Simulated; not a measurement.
{"property": "migration barrier, by several methods", "host": "AlN", "host_structure": "wurtzite", "defect": "interstitial Mg", "charge": 2, "unpaired_electrons": 0, "definition": "The highest point of the lowest path that was found on which the guest can travel without end in at least one direction, counted from the defect's lowest form (a form is a relaxed local minimum), at a fixed charge and spin. As for diffusion in equilibrium, the path needn't pass through that form, though a guest that starts there has to get out of it first. The guest may take a host atom's site while that atom stays beside it (within 3.3 Å for the lowest form, unless the path has a lower one, and about 4.7 Å on the way, or 0.3 Å more in the larger cell). It leaves out the energy to form the defect, and any trapping at others. That path is r²SCAN's, for travel within the (0 0 1) plane. Only this charge was tried. It needn't be the stable one at a given Fermi level.", "in_every_method": "The structures are r²SCAN's, in fixed supercells on the host's r²SCAN lattice, and the other methods' values are at those. A method shares the doubts of those that it builds on. There is no zero-point, thermal or spin–orbit term, and the two functionals have no added dispersion term. The values are for supercells with no spin polarisation, and a state with opposite moments on two parts of the defect can be lower. A charged cell has a uniform background, and no correction, which would nearly cancel in a barrier.", "check_against_measurements": "Only the two functionals were set against measurements of anything like this defect. The search can miss a lower form or path, which no later method would mend, and a measured barrier can include trapping or be along a harder direction.", "methods": [{"method": "r²SCAN", "program": "dft", "how": "Plane-wave PAW DFT, on the host's r²SCAN lattice, with the supercell fixed and all atoms free. Forms were relaxed from many starts and joined by climbing-image elastic bands, in r²SCAN at 420 eV, in 96 sites with one mean-value k-point. The search then went on from its low forms and hops in 300 sites with the Γ point. In all it took 93 relaxations and 75 bands in r²SCAN. r²SCAN's barrier is from single points on the deciding structures, at 520 eV with one mean-value k-point. Those runs were made earlier, and aren't among the times below.", "known_error": "It missed 10 loosely measured barriers of interstitials, most in nitrides, by 0.43 eV on average (at worst 1.15 too low).", "barrier_eV": 1.88}, {"method": "HSE06", "program": "dft", "how": "r²SCAN's value, plus the change from r²SCAN to HSE06 in self-consistent single points, in 96 sites at 520 eV with one mean-value k-point.", "known_error": "With its own structures it did about as well as r²SCAN on those.", "barrier_eV": 1.84}, {"method": "RPA+ on r²SCAN's orbitals", "program": "dft", "how": "r²SCAN's value, plus the change from r²SCAN to exact exchange with random-phase correlation and a local short-range correction, evaluated once on r²SCAN's orbitals. That is for the whole cell of 96 sites at 500 eV, without the cores' correlation, at the one k-point (½, ½, 0).", "known_error": "It wasn't checked on this sort of defect, and was no nearer than r²SCAN to other guests' measured barriers. Another k-point moved its change by up to 0.24 eV in a test with a small gap, and by 0.03 or less in four others.", "barrier_eV": 1.97, "each_run_with_its_scf": ["7.9 minutes on 32 vCPUs, with 18 GiB", "8.7 minutes on 32 vCPUs, with 18 GiB"]}, {"method": "RPA+ on HSE06's orbitals", "program": "dft", "how": "HSE06's value, plus the change from HSE06 to exact exchange with random-phase correlation and a local short-range correction, evaluated once on HSE06's orbitals. That is for the whole cell of 96 sites at 500 eV, without the cores' correlation, at the one k-point (½, ½, 0).", "known_error": "It wasn't checked on this sort of defect, and was no nearer than r²SCAN to other guests' measured barriers. Other k-points moved its change by up to 0.05 eV in five hops in Si and Ge.", "barrier_eV": 1.97, "each_run_with_its_scf": ["9.7 minutes on 32 vCPUs, with 24 GiB", "10.3 minutes on 32 vCPUs, with 24 GiB"]}, {"method": "CCSD(T) embedded in RPA+", "program": "dft", "how": "The value in RPA+ on HSE06's orbitals, plus the change when coupled cluster with singles, doubles and perturbative triples replaces it for 56 electrons on and around 1 Mg, 1 Al and 6 N, in the same cell and at the same k-point. It keeps about 8 to 11 virtual natural orbitals for each occupied one, with an MP2 correction for more. The rest of the crystal stays in RPA+.", "known_error": "It wasn't checked on this sort of defect, and was no nearer than r²SCAN to other guests' measured barriers. A larger region or more virtual orbitals moved it by up to 0.03 eV in five simple closed-shell hops.", "barrier_eV": 1.95, "each_run_with_its_scf_and_rpa": ["31.9 minutes on 32 vCPUs, with 40 GiB", "29.8 minutes on 32 vCPUs, with 39 GiB"]}], "warnings_in_those_runs": {"correlation_precision": "With these settings, the correlated method runs partly below double precision."}, "structures": {"about": "r²SCAN's places in the smaller cell, in Å, of the atoms near the change, at the minimum and then at the saddle, where like atoms are paired by nearness. The saddle needn't lie beside the minimum, so the arrows needn't show a single hop, and an atom's periodic image may be nearer to the guest than the place that is shown. A star marks CCSD(T)'s region.", "unit_cell_ang": [[3.107, 0.0, 0.0], [-1.553, 2.69, 0.0], [0.0, 0.0, 4.978]], "supercell_ang": [[0.0, 0.0, 9.957], [0.0, 10.762, 0.0], [-9.32, 5.381, 0.0]], "atoms": ["Mg* 0.00 0.00 0.00 → -0.20 0.68 -0.64", "Al* 0.00 2.01 -1.07 → 1.18 2.60 -0.34", "N* 0.00 3.72 -1.55 → 0.12 3.68 -1.45", "N* -1.50 0.86 -1.46 → -1.83 0.68 -1.59", "N* 0.00 1.77 0.95 → 0.08 1.82 1.03", "N* 1.50 0.87 -1.46 → 1.64 0.95 -1.41", "N* 1.53 -0.89 0.95 → 1.55 -0.89 0.98", "N* -1.53 -0.89 0.95 → -1.54 -0.86 0.94", "N 1.55 4.47 0.99 → 1.53 4.39 0.90", "N 0.00 -1.74 -1.46 → -0.02 -1.68 -1.47", "Al -1.74 -1.01 -1.07 → -1.77 -1.06 -0.98", "Al 1.74 -1.01 -1.07 → 1.68 -0.95 -0.92", "Al 1.57 4.53 -0.91 → 1.59 4.77 -1.04", "N 3.07 3.58 -1.50 → 3.01 3.55 -1.45", "N 3.13 1.80 1.00 → 3.06 1.82 0.93", "Al 3.10 1.79 -0.90 → 3.32 1.71 -0.98", "Al 1.64 0.94 1.67 → 1.60 0.84 1.70", "Al -1.64 0.94 1.68 → -1.59 0.92 1.64", "Al 0.00 -1.89 1.67 → 0.00 -1.80 1.58", "Al 0.00 3.59 1.58 → -0.07 3.63 1.69", "N 0.00 1.81 -3.94 → -0.01 1.78 -3.93", "Al 0.00 3.65 -3.45 → 0.01 3.57 -3.35", "Al 3.12 3.59 1.59 → 3.13 3.60 1.61", "Al -1.57 4.53 -0.91 → -1.50 4.45 -0.90", "Al 1.56 0.90 -3.40 → 1.55 0.91 -3.36", "Al -1.56 0.90 -3.40 → -1.61 0.87 -3.40", "Al -3.10 1.79 -0.90 → -3.14 1.75 -0.92"]}, "run_times": ["r²SCAN single point, in the DFT code, 2 runs (97 atoms): 8 s each on 16 vCPUs (AMD EPYC).", "HSE06 single point, in the DFT code, 2 runs (97 atoms): 36 to 37 s each on 16 vCPUs (AMD EPYC).", "RPA+ single point on r²SCAN's orbitals, in the DFT code, 2 runs (97 atoms): 477 to 526 s each on 32 vCPUs (AMD EPYC).", "RPA+ single point on HSE06's orbitals, in the DFT code, 2 runs (97 atoms): 584 to 619 s each on 32 vCPUs (AMD EPYC).", "CCSD(T) within RPA+ single point on HSE06's orbitals, in the DFT code, 2 runs (97 atoms): 1,787 to 1,915 s each on 32 vCPUs (AMD EPYC)."]}